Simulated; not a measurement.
{"formula": "Sb2O5", "space_group": "C2/c", "property": "spin–orbit splittings at the band edges", "method": {"name": "r²SCAN with spin–orbit coupling", "program": "dft", "known_error": "In our tests on 11 semiconductors with no atom heavier than tellurium, r²SCAN's split-off energies were typically 5% under the measured ones (in Carrier and Wei, arXiv:cond-mat/0403409), while its gaps are usually too narrow, and its spin splittings have had only one test against measurement (Sakano et al., arXiv:1205.3005)."}, "notes": ["The bands, and so the gap, were made self-consistent with spin–orbit coupling, with no atom moved.", "The crystal has an inversion, which with time reversal keeps every level twofold, so no band's spins are split.", "Coordinates of k are in the reciprocal axes of the conventional cell.", "The remaining notes are on the crystal's structure and ground state.", "The gap in r²SCAN is typically 20 to 30% too narrow, by our tests."], "values": {"r²SCAN_gap_without_the_coupling_eV": 1.36, "r²SCAN_gap_with_the_coupling_eV": 1.36, "valence_top_at": "near k = (0.18, 0, −0.15)", "conduction_bottom_at": "Γ", "valence_spin_splitting_meV": 0, "valence_spin_splitting_coefficient_α_eV_Å": 0, "conduction_spin_splitting_meV": 0, "conduction_spin_splitting_coefficient_α_eV_Å": 0}, "measured": ["Measured on Sb2O5 (phase not stated): band gap 3.0 eV (anodic passive film on the metal)."], "structure": {"cell": {"a": 12.697, "b": 4.807, "c": 5.447, "beta": 103.74}, "sites": [["Sb", "8f", 0.1381, 0.241, 0.2805], ["O", "4e", 0, 0.4191, 0.25], ["O", "8f", 0.1029, 0.0848, 0.951], ["O", "8f", 0.2026, 0.4209, 0.6234]], "relaxed_in": "r²SCAN", "starting_structure": "a measured one from the Crystallography Open Database"}, "ground_state": {"method": "r²SCAN", "program": "dft", "energy_above_hull_meV_per_atom": 0, "magnetic_order": "none"}, "notes_on_the_results": {"notes": ["Without the coupling, neither edge is a threefold level that lies clear of the other bands, so no split-off energy is given."]}, "run_times": {"this_property": ["r²SCAN+SOC single point with band energies (14 atoms, 60 k-points, with a search for the band edges): 1.8 min on 16 vCPUs (AMD EPYC)."]}}